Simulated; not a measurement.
{"formula": "Ti2Ir2In", "space_group": "P4/mbm", "property": "orbital make-up of the electronic states", "method": {"name": "r²SCAN, with Löwdin's projections of the states", "program": "our DFT code", "known_error": "In our tests on 61 crystals, our DFT code and VASP agreed within 0.05 eV on a centre and 1 point on a share nine times in ten, but another choice of orbitals often changes a share by 10 to 60% of itself, and typically moves a centre by 0.1 eV, or by 0.3 for an early metal's d and 0.7 for a metal's p."}, "notes": ["Our DFT code projects the states on free atoms' orbitals, made orthogonal by Löwdin's method, and our own script averages over energy, so counts and shares are approximate.", "A shell's centre is the mean energy of the middle 80% of its filled states, over all its element's atoms, and its marks are the means around their 10% and 90% points. Its count includes its share of the bonds, so a formally empty shell has one too.", "Energies are from the Fermi level, and states are counted down to −12 eV, or −17 for Ti 3d, In 5s and In 5p. A shell may have gaps between its marks, so its centre is a mean and needn't be a level. Weight in a distant band can pull a mark far out, and the centre too.", "Densities of states are of both spins, and are converged to about 5%, except beside narrow peaks and in dips. Those at the Fermi level are averaged over about 0.1 eV, so beside a steep edge they take in its tail.", "The rest of the states lies in shells that aren't named, such as most elements' outer s, or in no orbital, as between the atoms. Most metals' empty p shells aren't projected on, so their neighbours' counts and shares take in part of that weight.", "These states are calculated without spin–orbit coupling, which would split In 5p and Ir 5d."], "values": {"filled_shells": {"Ti 3d": {"electrons_per_atom": 2.8, "centre_eV": -2.33, "lower_mark_eV": -4.9, "upper_mark_eV": -0.3}, "Ir 5d": {"electrons_per_atom": 8.0, "centre_eV": -3.07, "lower_mark_eV": -4.8, "upper_mark_eV": -1.4}, "In 5s": {"electrons_per_atom": 1.2, "centre_eV": -6.29, "lower_mark_eV": -8.6, "upper_mark_eV": -1.7}, "In 5p": {"electrons_per_atom": 2.4, "centre_eV": -3.49, "lower_mark_eV": -6.8, "upper_mark_eV": -0.4}}, "states_at_the_fermi_level_per_eV_per_atom": 0.68, "mean_states_per_eV_per_atom_in_ranges_from_the_fermi_level": {"−1.5 to 0 eV": 0.66, "−0.3 to 0 eV": 0.8, "0 to 0.3 eV": 0.47, "0 to 1.5 eV": 0.53}, "shares_at_the_fermi_level_percent": {"Ti 3d": 53, "Ir 5d": 18, "In 5p": 14, "In 5s": 1, "the rest": 13}, "states_at_the_fermi_level_per_eV_per_atom_of_its_element": {"Ti 3d": 0.9, "Ir 5d": 0.3, "In 5s": 0.041, "In 5p": 0.48}}, "structure": {"cell": {"a": 7.479, "c": 2.957}, "sites": [["Ti", "4g", 0.1589, 0.6589, 0], ["Ir", "4h", 0.3658, 0.8658, 0.5], ["In", "2b", 0, 0, 0.5]], "relaxed_in": "r²SCAN", "starting_structure": "a calculated one from the Alexandria database"}, "ground_state": {"method": "r²SCAN", "program": "our DFT code", "energy_above_hull_meV_per_atom": 28, "magnetic_order": "none"}, "notes_on_the_results": {"notes": ["Within 1.5 eV of the Fermi level the density of states, per eV and atom and averaged over about 0.1 eV, is highest (1.02) at the lower end of that range. Within 1.5 eV of the Fermi level it is lowest (0.24) at +0.40 eV."]}, "run_times": {"this_property": ["Our DFT code, r²SCAN single point with density of states (10 atoms, 300 k-points, 1,782-point k-mesh for the density of states): 18 s on 16 vCPUs (AMD EPYC)."]}}